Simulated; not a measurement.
{"formula": "PbPdTeO6", "space_group": "P-31c", "property": "electric field gradients and quadrupole couplings", "method": {"name": "r²SCAN", "program": "dft", "known_error": "In our tests on 74 crystals, 83 quadrupole couplings of various elements lay typically 10% from the measured ones, and within 25% four times in five, though small ones can be far off."}, "notes": ["The gradients are for atoms at rest. Vzz is the tensor's principal value of largest size. A coupling is the size of eQVzz/h, for the isotope's tabulated quadrupole moment Q (Stone, IAEA, INDC(NDS)-0833, 2021).", "Spin–orbit coupling is left out, which can move the gradients at and beside Pb and Te. In our tests it moved some heavy elements' by next to nothing, and Bi's in Bi₂Se₃ by over half.", "We haven't compared a gradient at Pb with measurement, so the known error doesn't cover it.", "The remaining notes are on the crystal's structure and ground state.", "In our tests on compounds of Rh, Ir, Pd, Pt or Au with oxygen or a halogen, the gap in r²SCAN was typically 30 to 50% narrower than HSE06's, which may itself be too wide."], "structure": {"cell": {"a": 5.213, "c": 10.856}, "sites": [["Pb", "2b", 0, 0, 0], ["Pd", "2c", "1/3", "2/3", 0.25], ["Te", "2d", "2/3", "1/3", 0.25], ["O", "12i", 0.0087, 0.3758, 0.6499]], "relaxed_in": "r²SCAN", "starting_structure": "a calculated one from the Alexandria database"}, "values": {"sites": {"Pb": {"Vzz_1e21_V_per_m2": -14.2, "asymmetry": 0.0}, "Pd": {"Vzz_1e21_V_per_m2": null}, "Te": {"Vzz_1e21_V_per_m2": 5.54, "asymmetry": 0.0}, "O": {"Vzz_1e21_V_per_m2": -13.5, "asymmetry": 0.43, "Vzz_axis": "at 87° to its shortest bond (to Te)", "isotope": "17O", "quadrupole_coupling_size_MHz": 8.36, "highest_NQR_line_MHz": 2.42}}}, "ground_state": {"method": "r²SCAN", "program": "dft", "energy_above_hull_meV_per_atom": 0, "magnetic_order": "none"}, "notes_on_the_results": {"notes": ["In 10²¹ V/m², Vzz comes out as −0.01 (asymmetry 0.00) at Pd. That isn't given as a value, since it's what is left of large parts that cancel, on which our codes have disagreed.", "By Löwdin's projections, O's p orbital along the axis of Vzz holds 1.89 electrons, and the two across it 1.54 each on average. These counts move charge from anions to cations, so they compare only between sites with like neighbours, and to about 0.03 electron. In our tests such counts followed large changes of a gradient, but not always those of about 10%."]}, "run_times": {"this_property": ["r²SCAN single point with electric field gradients (18 atoms, 196 k-points): 19 s on 4 vCPUs (Intel Xeon).", "r²SCAN single point (18 atoms, 196 k-points): 30 s on 4 vCPUs (Intel Xeon).", "Together these used 3.3 vCPU-minutes."]}}